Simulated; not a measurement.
{"formula": "LaAl2", "space_group": "Fd-3m", "property": "the elastic constants, and the bulk, shear and Young's moduli", "method": {"name": "small strains, starting from the crystal as relaxed in vdW-DF3-opt2", "program": "VASP 6.6.1", "run_in": "vdW-DF3-opt2", "as_run": ["VASP strained the relaxed crystal, in vdW-DF3-opt2."], "in_general": "The cell is strained slightly along each independent direction, its atoms are relaxed, and the elastic constants are read from the stresses, in the ground state's own method and magnetic order. The moduli are Hill's means for a dense polycrystal at 0 K. They say how a perfect crystal gives at first, and nothing of when it yields or breaks. Our DFT code, VASP or ABINIT gives the forces and stresses, and our own scripts fit the constants to them. Outside our DFT code they also relax the atoms, and they correct VASP's stress for its cutoff."}, "notes": ["VASP strained the relaxed crystal, in vdW-DF3-opt2."], "values": {"bulk_modulus_in_GPa": 70, "shear_modulus_in_GPa": 46, "Young's_modulus_in_GPa": 114}, "structure": {"origin_choice": 2, "cell": {"a": 8.091}, "sites": [["La", "8a", 0.125, 0.125, 0.125], ["Al", "16d", 0.5, 0.5, 0.5]], "relaxed_in": "vdW-DF3-opt2", "starting_structure": "a calculated one from the Materials Project"}, "notes_on_the_results": {"notes": ["Elastic constants in GPa (atoms relaxed under strains of about 2%): C₁₁ = 143, C₁₂ = 33.5, C₄₄ = 41.2.", "A polycrystal, by Hill's mean: bulk modulus 70.2 GPa, shear modulus 46.2 GPa, Young's modulus 114 GPa, Poisson's ratio 0.23."]}, "run_times": {"this_calculation": ["The learned potential PET-OMat, finite-difference Hessian to precondition DFT's relaxation, 2 runs (6 atoms): 8 to 10 s each on 4 vCPUs (Intel Xeon).", "VASP, vdW-DF3-opt2 relaxation in a fixed cell for the elastic constants, 2 runs (6 atoms, 12×12×12 k-mesh, 3 steps): 5.6 to 7.5 min each on 16 vCPUs (AMD EPYC).", "Together these used 3.5 vCPU-hours."]}}